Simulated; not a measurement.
{"formula": "KInSe2", "space_group": "C2/c", "property": "relaxed structure and ground state", "method": {"name": "PBE+D3", "program": "dft", "in_general": "The crystal is relaxed with density functional theory in a plane-wave PAW code, using PBE+D3, with spin. That is PBE, a GGA functional, with the D3(BJ) correction for dispersion forces. DFT starts from a learned potential's guess (PET-MAD or PET-OMat) where that lies near the starting structure, and from the starting structure too where the guess goes far. A few collinear magnetic orders are tried wherever a moment survives, and the relaxation keeps the starting symmetry unless such an order lowers it. All this is at 0 K, for perfectly ordered crystals, without zero-point energy, spin–orbit coupling or a Hubbard U."}, "values": {"volume_Å3_per_atom": 31.13, "density_g_per_cm3": 4.16, "formation_energy_eV_per_atom": -0.903, "band_gap_eV": 1.52, "least_direct_gap_eV": 1.52, "magnetic_order": "none"}, "structure": {"cell": {"a": 11.42, "b": 11.44, "c": 15.359, "beta": 96.91}, "sites": [["K", "8f", 0.0086, 0.1549, 0.3873], ["K", "8f", 0.2381, 0.4039, 0.1224], ["In", "8f", 0.1057, 0.208, 0.6496], ["In", "8f", 0.1429, 0.4561, 0.8425], ["Se", "4e", 0, 0.4011, 0.25], ["Se", "4e", 0, 0.9307, 0.25], ["Se", "8f", 0.0534, 0.3198, 0.9519], ["Se", "8f", 0.2044, 0.0667, 0.5478], ["Se", "8f", 0.236, 0.1628, 0.2619]], "relaxed_in": "PBE+D3", "starting_structure": "a measured one from the Crystallography Open Database", "before_relaxation": {"space_group": "C2/c", "cell": {"a": 11.414, "b": 11.41, "c": 15.586, "beta": 100.6}, "sites": [["K", "8f", 0.0329, 0.1867, 0.3866], ["K", "8f", 0.2174, 0.4385, 0.1175], ["In", "8f", 0.1005, 0.1884, 0.656], ["In", "8f", 0.1477, 0.4368, 0.8438], ["Se", "4e", 0, 0.425, 0.25], ["Se", "4e", 0, 0.9499, 0.25], ["Se", "8f", 0.0493, 0.3126, 0.9466], ["Se", "8f", 0.2007, 0.0619, 0.5547], ["Se", "8f", 0.2372, 0.1881, 0.2497]]}}, "measured": ["Measured at an unlisted temperature: a = 11.414 Å, b = 11.410 Å, c = 15.586 Å and β = 100.60° (Hua Hsueh Hsueh Pao 58, 1005, 2000; COD 1526917). The relaxed volume is 0.2% smaller. In the measured cell, the relaxed fractional coordinates put the farthest atom 0.46 Å from its measured place."], "notes_on_the_results": {"notes": ["Relaxed KInSe₂: space group C2/c, 32 atoms in the primitive cell, 31.13 Å³ per atom, 4.16 g/cm³", "Neighbours: K1 has 7 Se at 3.25 to 3.73 Å. K2 has 7 Se at 3.30 to 3.77 Å. In1 and In2 have 4 Se at 2.59 to 2.62 Å [InSe₄ tetrahedron, angles 99 to 117°]. Se1, Se2 and Se5 have 2 In at 2.59 to 2.62 Å (102 to 105° apart) and 4 K at 3.32 to 3.54 Å. Se3 has 2 In at 2.59 Å (102° apart) and 3 K (1 at 3.25, 1 at 3.30 and 1 at 3.77 Å). Se4 has 2 In at 2.60 Å (103° apart) and 3 K (1 at 3.28, 1 at 3.34 and 1 at 3.73 Å). The shortest K–In distance is 3.95 Å and K–K 4.00 Å.", "DFT ends in this structure from a learned potential's guess, which lay near the starting structure.", "Formation energy: −0.903 eV per atom, from bcc K (space group Im-3m), fcc In (space group Fm-3m, not its usual form) and trigonal Se (space group P3_121).", "Magnetism: no moments survive from a start with parallel spins.", "Band gap (PBE+D3): 1.52 eV, direct, at Γ."]}, "run_times": {"this_calculation": ["The learned potential PET-MAD, first guess at the structure, which DFT may not use (32 atoms): 15 s on 4 vCPUs (AMD EPYC).", "PBE+D3 single point, 2 runs (32 atoms): 12 s (12 k-points, spin-polarised) and 15 s (48 k-points) on 16 vCPUs (AMD EPYC).", "PBE+D3 relaxation (32 atoms, 12 k-points, 11 steps): 63 s on 16 vCPUs (Intel Xeon).", "PBE+D3 single point with band energies (32 atoms, 12 k-points, bands at 36 k-points): 24 s on 16 vCPUs (AMD EPYC).", "PBE+D3 single point with band energies (32 atoms, 12 k-points, bands at 5 k-points): 15 s on 4 vCPUs (AMD EPYC).", "s-dftd3, D3 dispersion energies at several volumes (32 atoms): 1 s on 4 vCPUs (AMD EPYC).", "Together these used 32 vCPU-minutes."]}}